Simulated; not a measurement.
{"formula": "ZnAl2Se4", "space_group": "I-4", "property": "point defect", "of": {"defect": "interstitial Se"}, "method": {"name": "r²SCAN supercell at one k-point, searched from several starting structures in PBEsol, corrected for its size, and set against HSE06's band edges", "program": "VASP 6.6.1, with our DFT code for the band edges and the permittivity, and pydefect 0.10.1 for the correction"}, "notes": ["Charges from +4 to −2 were calculated, in a supercell of 56 atoms whose images lie 11.1 Å apart. There, at one mean-value k-point, away from Γ, VASP relaxed 24 defect structures with PBEsol, and then, with r²SCAN, the best at each charge that the defect held. A relaxation stops, often at its first step in the second functional, once it is predicted to gain under 4 meV more in the first or 8 meV in the second, and that gain is counted. One that runs out of steps may have up to 50 meV left. The size correction (after Kumagai and Oba) uses a static permittivity of 8.3 to 8.4 by axis.", "The remaining notes are on the crystal's structure and ground state.", "The gap in r²SCAN is typically 20 to 30% too narrow, by our tests."], "caution": "Some of these results are doubtful; see the notes after them.", "structure": {"cell": {"a": 5.571, "c": 10.909}, "sites": [["Zn", "2a", 0, 0, 0], ["Al", "2b", 0, 0, 0.5], ["Al", "2c", 0, 0.5, 0.25], ["Se", "8g", 0.2385, 0.2511, 0.6313]], "relaxed_in": "r²SCAN", "starting_structure": "a measured one from the Crystallography Open Database"}, "values": {"host_band_gap_eV": 3.3, "stable_charges": [2, 1, 0, -2], "transition_levels": [{"charges": "+2/+1", "above_valence_band_eV": 0.88, "below_conduction_band_eV": 2.42}, {"charges": "+1/0", "above_valence_band_eV": 0.9, "below_conduction_band_eV": 2.4}, {"charges": "0/-2", "above_valence_band_eV": 2.89, "below_conduction_band_eV": 0.41}], "formation_energy_with_fermi_level_at_valence_band_top_eV": {"+4": 1.28, "+3": 0.65, "+2": 0.42, "+1": 1.3, "0": 2.2, "-2": 7.97}, "formation_energy_with_fermi_level_in_mid_gap_eV": 2.2, "growth_for_these_energies": {"favours_the_defect": "most", "chemical_potentials_from_elements_at_0_K_eV": {"Se": 0.0}, "in_equilibrium_with": ["elemental Se"]}, "opposite_growth": {"chemical_potentials_from_elements_at_0_K_eV": {"Se": -1.74}, "in_equilibrium_with": ["elemental Al", "elemental Zn"], "adds_to_formation_energy_eV": 1.73}, "unpaired_electrons": {"+2": 0, "+1": 1, "0": 0, "-2": 0}, "capture_of_a_carrier": {"charge_before": 1, "captures": "electron", "zero_phonon_line_eV": 2.4, "relaxation_energy_eV": 0.75, "mean_phonon_energy_meV": 22, "huang_rhys_factor": 34.4, "classical_barrier_to_nonradiative_capture_eV": 0.91, "emission_peak_if_radiative_eV": 1.65, "emission_width_at_300_K_eV": 0.48}}, "ground_state": {"method": "r²SCAN", "program": "our DFT code", "energy_above_hull_meV_per_atom": 0, "magnetic_order": "none"}, "notes_on_the_results": {"notes": ["Aligned by the mean electrostatic potential, HSE06's valence-band top lies 0.33 eV below r²SCAN's, and its conduction-band bottom 0.10 eV above r²SCAN's, whose gap is 2.87 eV with the supercell's settings. Unless it is said below, a deep level stays put while those edges move, so its depth changes by that edge's shift.", "The level (0/−2) takes more than one electron at once (negative U), and there the charge −1 lies 0.19 eV higher with its hole self-trapped (and its self-interaction taken out).", "At a charge of −2, it has 1 Zn at 2.34 Å and 2 Al at 2.39 to 2.44 Å. At a charge of 0, it has 2 Se at 2.40 to 2.82 Å and 2 Al at 2.53 to 2.59 Å, and one Se atom has moved 1.3 Å away from it. At a charge of +1, with one unpaired electron and 55% of the atoms' spin on one Se, it has 2 Se at 2.43 to 2.63 Å and 1 Al at 2.77 Å, and one Se atom has moved 0.8 Å away from it. At a charge of +2, it has 3 Se at 2.53 to 2.57 Å.", "At a charge of +1 the defect can capture an electron from the conduction-band bottom, which frees 2.40 eV. The atoms then move, by 8.9 amu^½ Å in mass-weighted distance, and give 0.75 eV to phonons, so the emission peaks at 1.65 eV. Of that relaxation, 0.09 eV is the correction for the cell's size, mostly for the ions' polarisation beyond it. The motion and its forces are only those within the cell. By the forces that set off that motion, the phonons' mean energy is 22 meV, and so the Huang–Rhys factor is 34. That makes the band 0.30 eV wide at half its height in the cold, and 0.48 eV at 300 K. The two states' parabolas cross 0.91 eV up, which is the classical barrier to capture without light. Any error in HSE06's gap passes into these energies. Stiff modes rule the phonons' mean energy, so the Huang–Rhys factor is a lower bound. In our tests in GaN, this method's emission peaks were 0.15 to 0.9 eV too low.", "With the Fermi level at the valence-band top, the formation energy is 5.28 eV at a charge of −1. By these runs that charge is never stable.", "The size correction reaches 3.6 eV, so the energy at a charge of +4 and +3 is less sure. The charge +1 is stable by only 0.01 eV, which is within this method's error, so it may not be stable at all. Each charge's spin was chosen at a k-point that splits degenerate levels, and in PBEsol unless another came close there, so a higher one may be the true one. Only its likeliest places were calculated, so a lower one may have been missed. Only the nearest neighbours are listed, so longer bonds may be left out. HSE06 often makes so wide a gap too narrow, by a few tenths of an eV or, in the widest, by over 2 eV, so levels may lie further from one edge or both than is given, and one just inside the true gap may be missed. The edges' error also passes into the formation energies of charged states, and of those with a shallow or localised carrier.", "The remaining notes are on the crystal's structure and ground state.", "Only estimates put some other structures of this formula higher, so one may still be lower. They rest partly on a stored DFT result in our DFT code's r²SCAN+rVV10, shifted by a fit to the scale of our DFT code's r²SCAN, and partly on a structure that a learned potential relaxed, and DFT didn't."], "on_the_method": {"known_error": "This sort of defect wasn't checked systematically, but donors' levels deeper than 0.1 eV were 0.4 eV from measured ones on average, and anion vacancies' 0.6 eV; formation energies were 0.5 eV off for Schottky and Frenkel pairs, nearly all in halides, and a like calculation of neutral oxygen vacancies was 0.8 eV off."}}, "run_times": {"this_property": ["Our DFT code, r²SCAN single point (7 atoms, 4×4×4 k-mesh): 7 s on 4 vCPUs (Intel Xeon 6975P-C).", "Our DFT code, HSE06 single point with band energies (7 atoms, 4×4×4 k-mesh, bands at 2 k-points): 39 s on 16 vCPUs (Intel Xeon).", "Our DFT code, r²SCAN single point with band energies (7 atoms, 128 k-points, bands at 4 k-points): 8 s on 4 vCPUs (Intel Xeon 6975P-C).", "Our DFT code, r²SCAN DFPT Γ-point phonons, permittivity and Born charges with their ground state (7 atoms, 5×5×5 k-mesh, further k-points of its own for the field's response): 28 s on 16 vCPUs (AMD EPYC).", "pydefect, finite-size charge corrections, 35 runs: 2 to 6 s each on 4 vCPUs, summing to 89 s.", "Its runs, timed or not, include those on the perfect crystal, and any on an element, but not those behind its hull of competing phases."]}}